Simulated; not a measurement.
{"formula": "BaHg2Tl2", "space_group": "P4_2/mnm", "property": "relaxed structure and formation energy", "method": {"name": "r²SCAN", "program": "our DFT code", "known_error": "On alloys and other crystals with few anions or none in our tests, it missed measured formation enthalpies by 0.05 eV per atom and volumes by 1.5% on average. Its competing phases and elements may have used any of our builds. Put on one zero, their energies agreed within 0.13 meV per atom in nine of ten, but about one magnetic run in fifty ended in another state."}, "notes": ["A learned potential took the relaxation's first steps, and DFT finished it. No distortion of lower symmetry was looked for, except any that an order of spins or orbitals brings, so the crystal may be unstable against one.", "The values with spin–orbit coupling rest on a further run, with no atom moved. All the others leave it out. In our tests on six compounds, our DFT code and VASP differed by 0.01 eV per atom on average in the coupling's effect on the formation energy.", "The hull is built from a list of measured and predicted phases of these elements, in the same method. Most of those were relaxed by a learned potential and then loosely by DFT, which in a few left the potential's cell as it was.", "Without spin–orbit coupling, which lowers free atoms of Tl, Pb, Bi and Po, the cohesive energy is too high.", "The states at the Fermi level are averaged over about 0.1 eV.", "A label such as Hg1 counts that element's sites, in the structure's order.", "Our list of phases has no other structure of this formula, so none was compared."], "caution": "Some of these results are doubtful; see the notes after them.", "structure": {"cell": {"a": 10.844, "c": 5.186}, "sites": [["Ba", "4f", 0.1497, 0.1497, 0], ["Hg", "4f", 0.4042, 0.4042, 0], ["Hg", "4g", 0.1834, 0.8166, 0], ["Tl", "8i", 0.1397, 0.5332, 0]], "relaxed_in": "r²SCAN", "before_relaxation": {"source": "a measured one from the Crystallography Open Database", "space_group": "P4_2/mnm", "cell": {"a": 10.593, "c": 5.159}, "sites": [["Ba", "4f", 0.1514, 0.1514, 0], ["Hg", "4f", 0.4048, 0.4048, 0], ["Hg", "4g", 0.1854, 0.8146, 0], ["Tl", "8i", 0.1412, 0.5289, 0]]}}, "values": {"formation_energy_eV_per_atom": -0.394, "energy_above_hull_meV_per_atom": 0, "cohesive_energy_eV_per_atom": 1.82, "band_gap_eV": 0.0, "states_at_fermi_level_per_eV_per_atom": 0.42, "unenhanced_sommerfeld_coefficient_mJ_per_K2_per_mol_of_atoms": 1.0, "density_g_per_cm3": 10.32, "volume_Å3_per_atom": 30.49, "magnetic_order": "none", "formation_energy_with_spin_orbit_eV_per_atom": -0.433, "band_gap_with_spin_orbit_eV": 0.0, "states_at_fermi_level_with_spin_orbit_per_eV_per_atom": 0.44, "dimensions_of_bonding": 3, "is_polar": false, "nearest_neighbours_Å": {"Hg–Hg": 2.92, "Hg–Tl": 3.11, "Ba–Hg": 3.63}, "neighbours": {"Ba": "9 Hg at 3.63 to 3.90 Å and 6 Tl (4 at 3.68 and 2 at 4.16 Å)", "Hg1": "3 Hg (2 at 2.92 and 1 at 2.94 Å), 2 Tl at 3.19 Å and 5 Ba (4 at 3.76 and 1 at 3.90 Å)", "Hg2": "2 Hg at 2.92 Å, 2 Tl at 3.11 Å and 4 Ba (2 at 3.63 and 2 at 3.64 Å)", "Tl": "2 Hg at 3.11 and 3.19 Å, 5 Tl (1 at 3.11 and 4 at 3.40 Å) and 3 Ba (2 at 3.68 and 1 at 4.16 Å) [2 more Hg at 3.99 Å]"}, "lowest_mixture_of_other_formulas": [{"formula": "Ba3Hg8Tl3", "space_group": "Immm", "share_of_atoms": 0.609, "formation_energy_eV_per_atom": -0.432, "structure_is_from": "Alexandria"}, {"formula": "Ba4Hg3Tl13", "space_group": "Cm", "share_of_atoms": 0.348, "formation_energy_eV_per_atom": -0.35, "structure_is_from": "the Materials Project"}, {"formula": "Tl", "share_of_atoms": 0.043}], "energy_above_that_mixture_meV_per_atom": -9}, "measured": ["Measured at 293 K: a = 10.593 Å and c = 5.159 Å (Dai et al., Journal of the American Chemical Society, 2009; COD 4104570). The relaxed volume is 5.3% larger. In the measured cell, the relaxed fractional coordinates put every atom within 0.05 Å of its measured place.", "Measured: volume 29.02 Å³/atom (293 K, diffraction).", "Measured: volume 28.95 Å³/atom (293 K, diffraction)."], "notes_on_the_results": {"notes": ["Its volume ends 5% larger than in the measured structure from which it began, which is beyond the usual error.", "The formation energy is relative to bcc Ba, solid Hg and hcp Tl.", "The relaxed crystal is itself among the listed phases, one from the Materials Project, and the Materials Project or the COD lists a sample in its space group.", "No lower state came from starting with parallel spins."]}, "run_times": {"relaxation_and_ground_state": ["Our DFT code, r²SCAN single point, 2 runs (20 atoms): 21 s (72 k-points, light settings) and 32 s (24 k-points, spin-polarised) on 4 vCPUs (AMD EPYC).", "Our DFT code, r²SCAN single point, 3 runs (20 atoms): from 13 s (72 k-points, spin-polarised, light settings) to 15 s (160 k-points) on 16 vCPUs (AMD EPYC), summing to 42 s.", "Our DFT code, r²SCAN relaxation (20 atoms, 72 k-points, 5 steps): 18 s on 16 vCPUs (AMD EPYC).", "Our DFT code, r²SCAN single point with band energies (20 atoms, 72 k-points, bands at 66 k-points): 28 s on 16 vCPUs (AMD EPYC).", "Our DFT code, r²SCAN single point with density of states (20 atoms, 32 k-points, 256-point k-mesh for the density of states): 19 s on 16 vCPUs (AMD EPYC).", "Our DFT code, r²SCAN+SOC single point with density of states (20 atoms, 32 k-points, 256-point k-mesh for the density of states): 62 s on 16 vCPUs (AMD EPYC).", "Together these used 49 vCPU-minutes."]}}